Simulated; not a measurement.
{"property": "adsorption energy", "adsorbate": "AlCl3", "adsorbate_name": "aluminium trichloride", "adsorbate_formula": "AlCl3", "surface": "bare Ta(110)", "series": ["Adsorption of the methylaluminium chlorides on bare Ta(110), changing the number of Cl", "Adsorption of compounds of Al on bare Ta(110), changing the ligands", "Adsorption of AlCl3 on the close-packed faces of bare metals, changing the metal"], "definition": "The energy of the slab with one adsorbate, less those of the relaxed clean slab and the free adsorbate, so that a negative one means binding. It has no zero-point, thermal or spin–orbit term.", "method": "Plane-wave PAW DFT, with a dipole correction and Gaussian smearing of 0.2 eV, extrapolated to none. r²SCAN+rVV10 relaxed the slabs at a cutoff of 570 eV with a shifted 3×3 mesh. rev-vdW-DF2 and vdW-DF2 each relaxed the lowest structure and its references again, with no search of its own (so a looser form may be lower in it) and with the slab scaled to its own lattice, at 510 eV (570 for vdW-DF2). The free adsorbate is in a box, at Γ with 0.01 eV of smearing. The DFT code's cutoffs are the middle of a smooth edge, and its single points have its search for lower electronic states. The slab's runs have no spin.", "slab": "The slab was cut from the bulk crystal, with 4 atomic layers. The lowest 2 are held at the bulk's places. Its cell has 64 Ta, and one adsorbate on one side, which is 0.81 per nm².", "search": "The learned potential PET-MAD with D3 and another learned potential proposed poses from 208 starts and 48 further moves. DFT took a few steps in 11 trials, and went on to relax 8. The search was for the whole molecule, and didn't look for its reactions, whose products may lie much lower. Starts were put in contact, so a barrier may lie between the gas and a structure here.", "known_errors": "Against 21 measured energies of atoms, CH₃, CO and NO on late transition metals, most at a higher coverage than ours, r²SCAN+rVV10 failed our check. It missed them by 0.55 eV on average (23% of their mean), always binding too strongly, and changes between like cases by 0.14 eV (38%). The other methods' errors in the energies were 20% in rev-vdW-DF2, 8% in vdW-DF2 and 8% in RPBE. For CO and NO alone r²SCAN+rVV10's error was 51%, and it put CO on another site on 4 of 5 metals where it is measured on top. None of those adsorbates had Al or Cl. Against the RPA on its own structures, on Cu, Ru, Mo and TiN, r²SCAN+rVV10 bound molecules more strongly by 0.42 eV on average (44%, in 38 cases), and atoms and radicals by 0.45 eV (12%, in 17). rev-vdW-DF2 did so by 21% and 13%. In 70 random cases, two searches that were at least as thorough as this one differed by over 0.05 eV in five (by up to 1.2 eV, or about 50%), and in a sixth only one of them found a minimum with the molecule whole. So a lower structure is missed in a few per cent or more. In 25 cases, 1.3 to 2 times the area moved the energy by 0.02 eV on average (1%), and 0.19 at most. On ten metallic faces two more held layers moved CO's and O's energies by 0.06 eV on average (2%), and by 0.13 at most.", "notes": ["The energies count from a single molecule, but its vapour can be largely dimers or larger clusters, from which it would bind less strongly."], "outcome": "No start stayed whole when DFT relaxed it, even one that began with no bond to the surface, so there is no value for the whole adsorbate. The rest is for the lowest product of those starts or of the same at other sites, which needn't be the lowest that there is.", "energy_of_that_product_eV": {"r²SCAN+rVV10": -5.09, "rev-vdW-DF2": -4.4, "vdW-DF2": -3.12}, "agreement": "The 3 functionals agree on the sign. They span 1.97 eV, or 39% of r²SCAN+rVV10's value.", "the_same_from_half_of_Al2Cl6_eV": {"r²SCAN+rVV10": -4.38, "rev-vdW-DF2": -3.77, "vdW-DF2": -2.63}, "in_r²SCAN+rVV10": {"geometry": {"about": "A bond here is a distance within 0.4 Å of the sum of two covalent radii, or 0.3 Å with H.", "binding": "It is split into Al (bonded to the surface's Ta) and 3 × Cl (bonded to the surface's Ta). Within the adsorbate 3 Al–Cl bonds opened.", "bonds_to_the_surface": {"adsorbate Al (which had bonds to 3 Cl) to surface Ta": {"ang": [2.62, 2.62, 2.75, 3.03], "bond_index_ICOBI": [0.57, 0.57, 0.59, 0.35]}, "adsorbate Cl (which had bonds to 1 Al) to surface Ta": {"ang": [2.52, 2.52, 2.52, 2.52, 2.57, 2.57, 2.63, 2.63, 2.72], "bond_index_ICOBI": [0.37, 0.37, 0.37, 0.37, 0.35, 0.35, 0.31, 0.31, 0.23]}}, "height_of_its_lowest_Cl_over_the_outermost_Ta_ang": 1.78, "largest_move_in_the_slab_but_for_H_ang": {"Ta": 0.21}, "shortest_distance_to_its_periodic_images_ang": 5.13}, "rVV10's_term_within_the_whole_eV": -0.65, "bader_charges_e": {"net_on_the_adsorbate's_atoms": -2.01, "at_its_closest_bonds_before_and_after": {"adsorbate Cl (which had bonds to 1 Al)": [-0.81, -0.73], "adsorbate Al (which had bonds to 3 Cl)": [2.44, 0.18], "surface Ta": [-0.13, -0.2]}}, "dipole_of_the_free_adsorbate_debye": 0.0, "work_function_clean_and_covered_eV": [4.98, 4.46], "d_band_centre_of_the_clean_site_from_the_fermi_level_eV": {"Ta": 1.24}, "other_relaxed_structures": [{"binding": "It is split into AlCl (bonded to the surface's Ta) and 2 × Cl (bonded to the surface's Ta). Within the adsorbate 2 Al–Cl bonds opened.", "energy_from_the_same_zero_eV": -4.73}], "structure": {"about": "In Å, from the slab's nearest atom, with z along the outward normal.", "cell_ang": [[11.41, 0.0, 0.0], [-3.803, 10.757, 0.0], [0.0, 0.0, 28.0]], "adsorbate": ["Al -4.61 1.12 1.90", "Cl -6.40 4.52 1.91", "Cl -1.19 -1.30 1.80", "Cl -8.41 1.67 1.91"], "nearest_atoms_of_the_slab": ["Ta 0.00 0.00 0.00", "Ta -2.02 -2.85 0.00", "Ta -7.79 5.41 0.01", "Ta -9.72 2.68 0.01", "Ta -4.81 5.33 0.06", "Ta -8.65 -0.10 0.06", "Ta -3.79 2.67 -0.04", "Ta -5.80 -0.17 -0.04", "Ta -6.65 2.56 0.18", "Ta -2.92 -0.08 0.10", "Ta 0.91 -2.79 0.00"]}}, "as_the_other_functionals_relaxed_it": {"rev-vdW-DF2": {"lattice_longer_by_percent": 0.2, "bond_from_its_Al_to_Ta_ang": 2.65}, "vdW-DF2": {"lattice_longer_by_percent": 2.7, "bond_from_its_Al_to_Ta_ang": 2.7}}, "orbital_levels_from_the_vacuum_eV": {"about": "An empty level within 1.2 eV of the vacuum is left out.", "r²SCAN+rVV10": {"free_adsorbate": {"highest_filled": -8.32, "lowest_empty": -1.8}}}, "runs_below": "They are those on the slab with its adsorbate, and any that ran out of memory. The references' had like inputs, and are left out with their warnings. The first steps were stopped after six on purpose, which the DFT code can call a failure.", "run_times": ["relaxations with a learned potential, and not DFT (68 atoms): 20 s on one shared H100.", "search for poses with the learned potential PET-MAD-S 1.6.0 and D3 (68 atoms): 662 s on 16 vCPUs (AMD EPYC).", "run in the DFT code that needed more memory, 16 runs: 173 to 841 s each on 8 vCPUs (AMD EPYC).", "r²SCAN+rVV10 first steps from several poses in the DFT code, 3 runs (68 atoms): 1,528 to 1,680 s each on 16 vCPUs (AMD EPYC).", "r²SCAN+rVV10 relaxation, 8 runs (68 atoms): 836 to 3,349 s each on 16 vCPUs (AMD EPYC, Intel Xeon).", "r²SCAN+rVV10 single point, 2 runs (68 atoms): 609 to 818 s each on 16 vCPUs (AMD EPYC).", "rev-vdW-DF2 relaxation (68 atoms): 335 s on 16 vCPUs (AMD EPYC).", "rev-vdW-DF2 single point (68 atoms): 148 s on 16 vCPUs (AMD EPYC).", "vdW-DF2 relaxation (68 atoms): 542 s on 16 vCPUs (AMD EPYC).", "vdW-DF2 single point (68 atoms): 172 s on 16 vCPUs (AMD EPYC)."]}